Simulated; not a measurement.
{"formula": "Zr3Tc", "space_group": "Immm", "property": "electric field gradients and quadrupole couplings", "method": {"name": "r²SCAN", "program": "dft", "known_error": "In our tests on 74 crystals, 83 quadrupole couplings of various elements lay typically 10% from the measured ones, and within 25% four times in five, though small ones can be far off."}, "notes": ["The gradients are for atoms at rest. Vzz is the tensor's principal value of largest size. A coupling is the size of eQVzz/h, for the isotope's tabulated quadrupole moment Q (Stone, IAEA, INDC(NDS)-0833, 2021). A site's number counts its element's sites in the structure's order."], "caution": "Some of these results are doubtful; see the notes after them.", "structure": {"cell": {"a": 3.366, "b": 4.925, "c": 9.938}, "sites": [["Zr", "2a", 0, 0, 0], ["Zr", "4j", 0.5, 0, 0.2849], ["Tc", "2c", 0.5, 0.5, 0]], "relaxed_in": "r²SCAN", "starting_structure": "a calculated one from the Alexandria database"}, "values": {"sites": {"Zr1": {"Vzz_1e21_V_per_m2": -6.07, "asymmetry": 0.11, "isotope": "91Zr", "quadrupole_coupling_size_MHz": 25.8, "highest_NQR_line_MHz": 7.74}, "Zr2": {"Vzz_1e21_V_per_m2": 8.01, "asymmetry": 0.4, "isotope": "91Zr", "quadrupole_coupling_size_MHz": 34.1, "highest_NQR_line_MHz": 9.93}, "Tc": {"Vzz_1e21_V_per_m2": 7.93, "asymmetry": 0.12, "Vzz_axis": "along c", "isotope": "99Tc", "quadrupole_coupling_size_MHz": 24.7, "highest_NQR_line_MHz": 4.12}}}, "ground_state": {"method": "r²SCAN", "program": "dft", "energy_above_hull_meV_per_atom": 4, "magnetic_order": "none"}, "notes_on_the_results": {"notes": ["By Löwdin's projections, Tc's d orbitals hold 6.33 electrons, and dxy + dx²−y² − (dxz + dyz)/2 − dz² is −0.03, with z along the axis of Vzz. These counts move charge from anions to cations, so they compare only between sites with like neighbours, and to about 0.03 electron. A positive imbalance makes Vzz more positive, but uneven p orbitals, which aren't counted, often outweigh it.", "At Zr1 and Zr2, a coarser mesh of k-points may change the gradient by up to a quarter, or by 0.04 × 10²¹ V/m² where it is small."]}, "run_times": {"this_property": ["r²SCAN single point with electric field gradients, 2 runs (4 atoms): 20 s (5,184 k-points) and 33 s (12,288 k-points) on 16 vCPUs (Intel Xeon).", "r²SCAN single point (4 atoms, 2,560 k-points): 53 s on 4 vCPUs (Intel Xeon).", "Together these used 18 vCPU-minutes."]}}